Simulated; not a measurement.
{"formula": "NaLuFeO3", "space_group": "Cmcm", "property": "refractive index and optical absorption", "method": {"name": "r²SCAN+U by independent particles, moved to HSE06's gap, without excitons, local fields, phonons or spin–orbit coupling", "program": "dft", "known_error": "We have no test on magnets, and in our tests on 54 other crystals with direct gaps over 1.2 eV, it missed the refractive index measured below the gap by 3% on average."}, "notes": ["In a magnet one shift for all transitions is crude, and those within an ion's own shell, which colour many such crystals, are missing. Its magnetic order, with its orbitals, has less symmetry than the given structure, and so adds to any difference between polarisations. Domains, or warmth, would average that part out. Local fields would lower the index and the absorption most for light polarised perpendicular to its layers. In our tests on four layered semiconductors, that index less the one within the layers was 0.2 to 0.6 too high, so a large birefringence may be half the real one, and a small one many times too small or of the wrong sign.", "r²SCAN puts lutetium's filled 4f level too high, so it may form the valence top here or mix into it, where a real crystal's doesn't.", "The onsets share the error of HSE06's gap. In our tests on 44 magnetic insulators of 3d metals, HSE06 missed the measured gap, mostly an edge of absorption, by 0.7 eV on average, and was usually too wide.", "The remaining notes are on the crystal's structure and ground state.", "In our tests on oxides, the gap in r²SCAN with a U missed measured ones by 0.5 eV on average, and was about as often too wide as too narrow.", "r²SCAN+U can choose the wrong magnetic order, or give one to a crystal that really has none."], "caution": "Some of these results are doubtful; see the notes after them.", "structure": {"cell": {"a": 3.441, "b": 12.502, "c": 8.693}, "sites": [["Na", "4c", 0, 0.346, 0.25], ["Lu", "4a", 0, 0, 0], ["Fe", "4c", 0, 0.6019, 0.25], ["O", "4c", 0, 0.9821, 0.25], ["O", "8f", 0, 0.388, 0.5352]], "relaxed_in": "r²SCAN+U (U = 2.5 eV on Fe)", "starting_structure": "a calculated one from the Open Quantum Materials Database"}, "values": {"refractive_index_at_long_wavelengths": 1.88, "electronic_permittivity": 3.54, "refractive_index_at_589_nm": 1.96, "refractive_index_at_589_nm_by_polarisation": {"along a": 1.98, "along b": 1.91, "along c": 1.99}, "birefringence_at_long_wavelengths": 0.096, "birefringence_at_589_nm": 0.077, "abbe_number": null, "onset_of_direct_absorption_at_1_per_μm_eV": 2.87, "onset_above_band_gap_eV": 0.47, "onset_of_direct_absorption_at_10_per_μm_eV": 3.56, "direct_absorption_at_589_nm_per_μm": 0, "efficiency_of_an_ideal_solar_cell_0.5_μm_thick_by_direct_absorption_percent": 7.7}, "ground_state": {"method": "r²SCAN+U", "program": "dft", "energy_above_hull_meV_per_atom": 236, "magnetic_order": "antiferromagnetic"}, "notes_on_the_results": {"notes": ["Every transition is moved up by 0.57 eV, which makes the least direct gap 2.45 eV, as in HSE06. The band gap in HSE06 is 2.40 eV, and without phonons nothing is absorbed between the two.", "The transition across r²SCAN+U's least direct gap is weak: its Kane energy 2|p|²/m is 0.07 eV, as a mean over polarisations (0.00 along a, 0.21 along b and 0.00 along c). That is summed over the 2 transitions within about 0.03 eV of the lowest. The first transition at that point whose mean Kane energy is 1 eV or more lies 2.62 eV higher.", "Direct absorption that is under 1 per μm, but can still matter in a thick piece, begins at the least direct gap of 2.45 eV.", "Some polarisation reaches 1 per μm at 2.57 eV, and at 3.10 eV all of them do, a spread of 0.52 eV. By axis, it is first reached at 2.87 eV along a, 2.57 eV along b and 3.10 eV along c.", "Up to 9 eV, the mean ε₂, smoothed by 0.1 eV, has peaks of 1.2 at 3.6 eV, 2.7 at 5.8 eV, 2.9 at 7.1 eV and 3.2 at 8.6 eV.", "The mean index rises by 0.0892 from 656 to 486 nm, for an Abbe number of 10.8, which doesn't count, since the crystal absorbs at or near those wavelengths.", "Sunlight (AM1.5G) offers 7.6 mA/cm² above the band gap of 2.40 eV, of which a film 500 nm thick on a mirror, with no reflection at its front, absorbs 4.0 by direct transitions. With only the radiative loss of a perfect absorber with that gap, a film's efficiency would be 7.7%.", "The order of its spins splits polarisations that the given structure makes alike, so the spread of the onsets is unsure, and the birefringence may owe something to that order.", "The remaining notes are on the crystal's structure and ground state.", "The lowest calculated mixture of competing phases rests on the fitted energy of Fe, with which that metal's compounds are usually off by 0.1 eV for each of its atoms, and seldom by over 0.3. Alloys and other metal-rich compounds of Fe are left out in r²SCAN+U, and one of them might lower the mixture."]}, "run_times": {"this_property": ["HSE06 single point with band energies (24 atoms, 20 k-points, bands at 7 k-points, spin-polarised): 93 s on 16 vCPUs (Intel Xeon).", "r²SCAN+U single point with independent-particle optics (24 atoms, 120 k-points, 60-point k-mesh for the optics, 254 bands, k·p interpolation between the k-points, spin-polarised): 2.2 min on 16 vCPUs (Intel Xeon).", "r²SCAN+U single point with independent-particle optics (24 atoms, 120 k-points, 1 k-point for the optics, 76 empty bands, spin-polarised): 97 s on 16 vCPUs (Intel Xeon).", "Together these used 86 vCPU-minutes."]}}